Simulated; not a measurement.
{"formula": "Zr2Nb4Ga3C3", "space_group": "C2/c", "property": "orbital make-up of the electronic states", "method": {"name": "r²SCAN, with Löwdin's projections of the states", "program": "our DFT code", "known_error": "In our tests on 61 crystals, our DFT code and VASP agreed within 0.05 eV on a centre and 1 point on a share nine times in ten, but another choice of orbitals often changes a share by 10 to 60% of itself, and typically moves a centre by 0.1 eV, or by 0.3 for an early metal's d and 0.7 for a metal's p."}, "notes": ["Our DFT code projects the states on free atoms' orbitals, made orthogonal by Löwdin's method, and our own script averages over energy, so counts and shares are approximate.", "A shell's centre is the mean energy of the middle 80% of its filled states, over all its element's atoms, and its marks are the means around their 10% and 90% points. Its count includes its share of the bonds, so a formally empty shell has one too.", "Energies are from the Fermi level, and states are counted down to −17 eV. A shell may have gaps between its marks, so its centre is a mean and needn't be a level. Weight in a distant band can pull a mark far out, and the centre too.", "Densities of states are of both spins, and are converged to about 5%, except beside narrow peaks and in dips. Those at the Fermi level are averaged over about 0.1 eV, so beside a steep edge they take in its tail.", "The rest of the states lies in shells that aren't named, such as most elements' outer s, or in no orbital, as between the atoms. Most metals' empty p shells aren't projected on, so their neighbours' counts and shares take in part of that weight."], "structure": {"cell": {"a": 9.559, "b": 5.517, "c": 14.134, "beta": 103.23}, "sites": [["Zr", "8f", 0.0466, 0.0818, 0.8981], ["Nb", "8f", 0.1119, 0.4112, 0.085], ["Nb", "8f", 0.2239, 0.4192, 0.415], ["Ga", "4e", 0, 0.5194, 0.25], ["Ga", "8f", 0.1994, 0.115, 0.2516], ["C", "4c", 0.25, 0.25, 0], ["C", "8f", 0.0841, 0.2518, 0.5]], "relaxed_in": "r²SCAN", "starting_structure": "a calculated one from the Open Quantum Materials Database"}, "values": {"filled_shells": {"Zr 4d": {"electrons_per_atom": 2.9, "centre_eV": -2.83, "lower_mark_eV": null, "upper_mark_eV": -0.6}, "Nb 4d": {"electrons_per_atom": 4.1, "centre_eV": -3.21, "lower_mark_eV": null, "upper_mark_eV": -0.7}, "Ga 4s": {"electrons_per_atom": 1.1, "centre_eV": -6.51, "lower_mark_eV": -8.9, "upper_mark_eV": -3.2}, "Ga 4p": {"electrons_per_atom": 2.2, "centre_eV": -2.91, "lower_mark_eV": null, "upper_mark_eV": -1.1}, "C 2p": {"electrons_per_atom": 3.2, "centre_eV": -4.33, "lower_mark_eV": -5.5, "upper_mark_eV": -2.8}}, "states_at_the_fermi_level_per_eV_per_atom": 0.31, "mean_states_per_eV_per_atom_in_ranges_from_the_fermi_level": {"−1.5 to 0 eV": 0.38, "−0.3 to 0 eV": 0.3, "0 to 0.3 eV": 0.37, "0 to 1.5 eV": 0.49}, "shares_at_the_fermi_level_percent": {"Nb 4d": 56, "Zr 4d": 21, "Ga 4p": 13, "C 2p": 5, "Ga 4s": 1, "the rest": 4}, "states_at_the_fermi_level_per_eV_per_atom_of_its_element": {"Zr 4d": 0.39, "Nb 4d": 0.52, "Ga 4s": 0.015, "Ga 4p": 0.16, "C 2p": 0.064}}, "ground_state": {"method": "r²SCAN", "program": "our DFT code", "energy_above_hull_meV_per_atom": 0, "magnetic_order": "none"}, "notes_on_the_results": {"notes": ["Part of Zr 4d lies far down, among the s bands, which pull its lower mark down to −7.6 eV, so that isn't given as a value.", "Part of Nb 4d lies far down, among the s bands, which pull its lower mark down to −7.7 eV, so that isn't given as a value.", "Part of Ga 4p lies far down, among the s bands, which pull its lower mark down to −7.2 eV, so that isn't given as a value.", "Within 1.5 eV of the Fermi level the density of states, per eV and atom and averaged over about 0.1 eV, is highest (0.63) at the upper end of that range. Within 1.5 eV of the Fermi level it is lowest (0.29) at −0.10 eV."]}, "run_times": {"this_property": ["Our DFT code, r²SCAN single point with density of states (24 atoms, 8×8×8 k-mesh, 14×14×14 k-mesh for the density of states): 9.4 min on 16 vCPUs (Intel Xeon)."]}}